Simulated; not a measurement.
{"formula": "MnCrO4", "space_group": "P2_1/c", "property": "magnetic ground state among collinear orders", "method": {"name": "r²SCAN+U (U = 1.7 eV on Mn and 1 eV on Cr)", "program": "dft", "known_error": "On oxides and halides with a U in our tests, it told rightly whether a magnet has a net moment or is an antiferromagnet in 158 of 184, missed measured ordered moments by 0.3 μB on average, and gave an order to 10 of 11 that really have none. Its competing phases and elements may have used any of our builds. Put on one zero, their energies agreed within 0.13 meV per atom in nine of ten, but about one magnetic run in fifty ended in another state."}, "notes": ["The moments are spins alone, and a site's is that within a sphere whose radius is about 0.4 of its atom's shortest bond.", "A label such as O1 counts that element's sites, in the structure's order.", "In our tests on oxides of divalent Mn or Ni, the gap in r²SCAN with a U was mostly too narrow, by up to 1.8 eV."], "caution": "Some of these results are doubtful; see the notes after them.", "values": {"magnetic_order": "antiferromagnetic", "kind_of_order_is_decided_in_this_method": true, "net_moment_μB_per_formula_unit": 0.0, "site_moments_μB": {"Mn": [4.08, -4.08], "Cr": [0.07, -0.07, 0.03, -0.03], "O1": [0.02, -0.02]}, "list_of_orders": [{"order": "the ground state's order (spins opposed in all of the Mn–Mn pairs at 3.28 Å and half at 4.50 Å)", "energy_meV_per_magnetic_atom": -4.3}, {"order": "spins opposed in all of the Mn–Mn pairs at 3.28 Å and all at 4.50 Å", "energy_meV_per_magnetic_atom": -2.8}, {"order": "spins opposed in all of the Mn–Mn pairs at 3.28 Å and none at 4.50 Å", "energy_meV_per_magnetic_atom": -0.4}, {"order": "parallel spins", "energy_meV_per_magnetic_atom": 0}]}, "measured": ["Measured on Mn0.5Cr0.5O2 (alloy, orthorhombically distorted rutile, CaCl2 type, Pnnm): saturation moment per atom 0.107 μB."], "structure": {"cell": {"a": 5.475, "b": 8.28, "c": 8.088, "beta": 124.88}, "sites": [["Mn", "4e", 0.1542, 0.0566, 0.3812], ["Cr", "4e", 0.3525, 0.6867, 0.6193], ["O", "4e", 0.1466, 0.6448, 0.0605], ["O", "4e", 0.185, 0.5658, 0.4272], ["O", "4e", 0.3231, 0.2365, 0.8272], ["O", "4e", 0.4041, 0.5956, 0.8222]], "relaxed_in": "r²SCAN+U (U = 1.7 eV on Mn and 1 eV on Cr)", "starting_structure": "a calculated one from the Alexandria database"}, "ground_state": {"method": "r²SCAN+U", "program": "dft", "energy_above_hull_meV_per_atom": 88}, "notes_on_the_results": {"notes": ["By their coarse meshes of k-points, the list's energies can be several meV off.", "Another structure of this formula, one built by analogy with a form of MnMoO₄, in space group P2/c, lies 42 meV per atom below the crystal.", "Another structure of this formula, a measured one (COD 4336422) in space group Cmcm, lies 20 meV per atom below the crystal.", "Spins are opposed in all of the Mn–Mn pairs at 3.25 Å and in none at 3.34 Å. The spins form alternating (111) layers, 2.8 Å apart.", "This is the lowest state found from 13 collinear starts. The list's distances and energies, per Mn, are from rougher runs with fewer k-points, on the structure relaxed from parallel spins. With the two compared states relaxed and with the full k-points, this state lies 4.9 meV per Mn below parallel spins. The list leaves out further states, from +1.2 up."]}}